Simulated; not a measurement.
{"formula": "RbKAuAs", "space_group": "Ama2", "property": "Mössbauer parameters", "of": {"nucleus": "197Au"}, "method": {"name": "r²SCAN+rVV10", "program": "dft", "known_error": "Those of linear gold(I) were 11 to 38% too small, and those of square-planar gold(III) up to 1.9 mm/s off, most of all where the measured one is near zero."}, "notes": ["Spin–orbit coupling is left out, which can move the gradients at and beside Au. In our tests it moved some heavy elements' by next to nothing, and Bi's in Bi₂Se₃ by over half.", "The line was fitted to shifts from −1.47 to +2.45 mm/s, so one outside that range may be further off.", "The remaining notes are on the crystal's structure and ground state.", "The gap in r²SCAN+rVV10 is typically 20 to 30% too narrow, by our tests."], "values": {"sites": {"Au": {"isomer_shift_mm_per_s": null, "quadrupole_splitting_mm_per_s": -5.46, "Vzz_1e21_V_per_m2": -51.4, "asymmetry": 0.11, "Vzz_axis": "towards a neighbouring As"}}}, "structure": {"cell": {"a": 6.271, "b": 7.652, "c": 10.105}, "sites": [["Rb", "4b", 0.25, 0.1518, 0], ["K", "4b", 0.25, 0.1527, 0.3421], ["Au", "4a", 0, 0, 0.6751], ["As", "4b", 0.25, 0.2545, 0.6686]], "relaxed_in": "r²SCAN+rVV10", "starting_structure": "a calculated one from the Open Quantum Materials Database"}, "ground_state": {"method": "r²SCAN+rVV10", "program": "dft", "energy_above_hull_meV_per_atom": 6, "magnetic_order": "none"}, "notes_on_the_results": {"notes": ["The parameters are for atoms at rest. Velocities are for the γ ray of 77.3 keV. The splitting has the sign of eQVzz, for the ground level's tabulated quadrupole moment Q of +547 mb (Stone, IAEA, INDC(NDS)-0833, 2021).", "At Au the isomer shift comes out as +3.65 mm/s.", "By Löwdin's projections in the DFT code, Au's d orbitals hold 9.75 electrons, and dxy + dx²−y² − (dxz + dyz)/2 − dz² is +0.18, with z along the axis of Vzz. These counts move charge from anions to cations, so they compare only between sites with like neighbours, and to about 0.03 electron. A positive imbalance makes Vzz more positive, but uneven p orbitals, which aren't counted, often outweigh it.", "The isomer shift is against a source in Pt, from the density at the nucleus by a straight line that is fitted to the measured shifts of 12 sites. It misses those by nearly a fifth of their range, so the shift isn't given as a value."]}, "run_times": {"this_property": ["r²SCAN+rVV10 single point with electric field gradients (8 atoms, 150 k-points): 17 s on 4 vCPUs (Intel Xeon).", "r²SCAN+rVV10 single point (8 atoms, 150 k-points): 31 s on 4 vCPUs (Intel Xeon).", "Together these used 3.2 vCPU-minutes."]}}